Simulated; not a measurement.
{"formula": "CsGaI4", "space_group": "I-4", "property": "band gap", "method": {"name": "HSE06, without phonons or spin–orbit coupling, but for the values that name the coupling", "program": "dft", "known_error": "In our tests on 31 oxides and halides of Zn, Cd, Ga, In, Ge, Sn or Sb, HSE06's gap was nearly always narrower than the measured one, by 0.55 eV on average."}, "notes": ["HSE06's band edges were sought on its k-mesh, at points where the ground state's bands lie at or near their edges, and where its own levels pointed to a narrower gap. So a place that symmetry doesn't fix is usually taken from those bands, and is only rough.", "The change that spin–orbit coupling makes to the gap is from HSE06 made self-consistent with it.", "Coordinates of k are in the reciprocal axes of the conventional cell."], "structure": {"cell": {"a": 9.185, "c": 6.143}, "sites": [["Cs", "2a", 0, 0, 0], ["Ga", "2c", 0, 0.5, 0.25], ["I", "8g", 0.1125, 0.2984, 0.4839]], "relaxed_in": "r²SCAN+rVV10", "starting_structure": "a calculated one from the Alexandria database"}, "values": {"band_gap_eV": 3.62, "gap_type": "indirect", "valence_top_at": "near k = (0.04, 0.54, 0.37)", "conduction_bottom_at": "zone-boundary point k = (1, 0, 0)", "least_direct_gap_eV": 3.95, "least_direct_gap_at": "zone-boundary point k = (1, 0, 0)", "band_gap_with_spin_orbit_eV": 3.34, "least_direct_gap_with_spin_orbit_eV": 3.72}, "ground_state": {"method": "r²SCAN+rVV10", "program": "dft", "energy_above_hull_meV_per_atom": 0, "band_gap_eV": 2.97, "band_gap_with_spin_orbit_eV": 2.74, "magnetic_order": "none"}, "run_times": {"this_property": ["HSE06 single point with band energies, 2 runs (6 atoms): 21 s (3×3×3 k-mesh, bands at 2 k-points) and 31 s (45 k-points, bands at 6 k-points) on 16 vCPUs (Intel Xeon).", "HSE06+SOC single point with band energies (6 atoms, 3×3×3 k-mesh, bands at 2 k-points): 92 s on 16 vCPUs (Intel Xeon).", "Together these used 38 vCPU-minutes."]}}